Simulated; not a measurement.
{"capacitor": "A film of wurtzite Al₀.₇₅Sc₀.₂₅N (0001), 8 cation planes thick, at the polar bulk's lattice, between Ta-ended TaN(111) electrodes", "model": "It's a periodic stack at 0 K, which starts as one domain with abrupt, coherent interfaces, though the search may move their outermost anions. One slab of the electrode joins the film's top to the next image's bottom, which shorts the capacitor. The cell's area is 35.9 Å², each plane has 4 of the film's cations, and the electrodes are strained onto it. The alloy is one ordered arrangement, with the same composition in every layer, and its rarer cations in zigzag chains of neighbours across the film, so its gap can differ from a random alloy's. Unless a change is named, the film starts stoichiometric, in whole bilayers. Polarisation is counted from the flat, layered form's, so it points to the metal-polar face.", "method": "Plane-wave PAW DFT in VASP 6.6.1 at 520 eV, with 4 irreducible k-points, Gaussian smearing of 0.15 eV and no spin. For each face the learned potential PET-MAD proposed structures, from a basin-hopping search of the registry and the outermost atoms' places, at one orientation of the electrode. Where it found several low ones, they were ranked by three DFT steps each, in a film of 6 cation planes whose middle was held as in the bulk. The whole stack's atoms and its third cell vector were then relaxed in r²SCAN+rVV10, with PET-MAD proposing the steps. Every other method is a single point on that structure. A barrier is the distance from the Fermi level to the film's band edge, extrapolated to its outermost cations along the straight line of the electrostatic potential at its middle's atoms, whose slope is the field. In a polar (001) fluorite that line is fitted with a tail from each face, which falls to 31% a plane, so its field is the one that the middle would have without the faces' distortions. r²SCAN+rVV10's edges are those of a crystal that repeats the film's middle, on a Γ-centred mesh and without spin–orbit coupling. Each other method's edges are those, moved by its difference from r²SCAN+rVV10 in the bulk. r²SCAN+rVV10, PBEsol, LDA and RPBE, whose gaps are too small, are each self-consistent in the whole stack, as is TASK, whose gap is wider. The values with HSE06's edges keep r²SCAN+rVV10's potential and Fermi level in the stack. The polarisation is the Berry phase of the crystal that repeats the middle, and the displacement field adds the electrons' response to the film's field, by PBEsol's optical permittivity. A layer's offset is null where it lacks a fifth or more of the bulk's anions. A contact is a pair within 1.2 times the sum of its covalent radii, and isn't a bond where anions lie between two metals.", "known_errors": "These ideal interfaces miss our marks against measured ones, which are rough, oxidised and full of defects. Our 52 barriers with HSE06's edges are a mean of 0.6 eV (28%) off, counting three that we couldn't calculate as wholly wrong, and their changes between electrodes 0.47 eV (94%), with 71% of signs right. In GaN the Fermi level always came out too near the valence band, by up to 1.2 eV. In our own tests, HSE06 in the whole stack differed from its edges alone by a mean of 0.15 eV, and by up to 0.7 (25%). An electrode twice as thick moved two stacks' barriers by up to 0.07 eV (3%), and Quantum ESPRESSO matched VASP's PBEsol barriers to a mean of 0.01 eV (under 1%). The barriers' changes on switching also miss our mark. Eight are a mean of 0.7 eV (130%) from measured ones, which is worse than guessing no change. SrRuO₃'s screening length on BaTiO₃ is 2.1 and 3.4 times two measured ones. An electrode twice as thick moved two stacks' changes by 0.05 eV (14 and 10%). Faces of nearly the same energy can have very different barriers, and the search can miss a lower one. Between HfO₂, Hf₀.₅Zr₀.₅O₂ and ZrO₂ on one electrode, beyond the usual shift between those films, 30% of the barriers differed by over 0.25 eV (14% of their mean), and the worst by 2.5 eV, which can reverse the change on switching. So such a difference may come from the face that was found, and not from the film or electrode.", "numerical_checks": "The relaxation took 10 DFT points, and left a largest force of 0.023 eV/Å. A single point with spin ended with no moment over 0.05 µB. A finer k-mesh moves PBEsol's barriers by up to 0.005 eV (0.1% of its gap), and the voltage across the film from 0.200 to 0.197 V (by 1%).", "the_film's_bulk": {"lattice": "stress-free", "atoms_in_its_cell": 16, "that_cell's_r²SCAN+rVV10_edges_A": [6.427, 6.459, 4.997], "angles_deg": [90.0, 90.0, 120.2], "gaps_eV": {"r²SCAN+rVV10": 4.12, "PBEsol": 3.58, "LDA": 3.53, "RPBE": 3.74, "TASK": 4.78, "HSE06": 5.05}, "the_polar_phase's_r²SCAN+rVV10_polarisation_across_the_film_uC_per_cm2": 117.3, "its_PBEsol_optical_permittivity": 5.38}, "the_electrodes": {"crystal": "rock-salt TaN", "face": "Ta-ended TaN(111)", "r²SCAN+rVV10_bulk_a_b_c_A": [4.387, 4.387, 4.387], "principal_strains_to_fit_the_film_percent": [4.1, 3.4], "atomic_planes": 7, "atoms_in_its_first_plane": {"Ta": 4}}, "on_switching": {"about": "The downward state is the upward one inverted. Each polarity has its own lowest interfaces, so these include any change in their bonding or registry, which a real electrode may not follow. The effective screening length is ε₀ times the barrier's change over the displacement field's, and is negative where that bonding outweighs the imperfect screening.", "either_electrode": {"electron_barrier_with_the_polarisation_pointing_away_less_towards_it_eV": {"r²SCAN+rVV10": -0.25, "PBEsol": -0.2, "LDA": -0.2, "RPBE": -0.22, "TASK": -0.3, "the_methods_agree_in_sign": "yes", "PBEsol_on_a_finer_k-mesh": -0.2}, "r²SCAN+rVV10_effective_screening_length_A": -0.009}}, "polarised_upwards": {"outcome": "It stays polar, with 100% of the bulk's polarisation across its middle.", "between_the_outermost_cation_planes_A": 17.53, "barriers_at_the_bottom_and_top_eV": {"HSE06's edges on r²SCAN+rVV10's line-up": {"for_electrons": [1.78, 2.03], "for_holes": [3.26, 3.01]}, "r²SCAN+rVV10": {"for_electrons": [1.45, 1.7], "for_holes": [2.66, 2.42]}, "PBEsol": {"for_electrons": [1.22, 1.42], "for_holes": [2.36, 2.16]}, "LDA": {"for_electrons": [1.17, 1.37], "for_holes": [2.35, 2.15]}, "RPBE": {"for_electrons": [1.31, 1.53], "for_holes": [2.42, 2.2]}, "TASK": {"for_electrons": [1.72, 2.02], "for_holes": [3.06, 2.76]}, "PBEsol_on_a_finer_k-mesh": {"for_electrons": [1.22, 1.42], "for_holes": [2.35, 2.16]}}, "upward_field_in_the_film_MV_per_cm": {"r²SCAN+rVV10": 1.4, "PBEsol": 1.1, "LDA": 1.1, "RPBE": 1.3, "TASK": 1.7}, "r²SCAN+rVV10_in_the_middle": {"upward_polarisation_of_its_structure_at_no_field_uC_per_cm2": 117.6, "upward_displacement_field_uC_per_cm2": 118.3, "strain_across_the_film_percent": 0.0}, "r²SCAN+rVV10_cation_planes_from_the_bottom": {"height_A": [0.0, 2.52, 5.02, 7.52, 10.02, 12.51, 15.01, 17.53], "cations'_offset_above_their_layer's_anions_A": [0.54, 0.56, 0.55, 0.55, 0.55, 0.55, 0.55, 0.58], "that_offset_in_the_bulk_A": [0.55, 0.55, 0.55, 0.55, 0.55, 0.55, 0.55, 0.55], "states_at_the_Fermi_level_per_eV_and_cation": [0.02, 0.0014, 0.0002, 2.3e-05, 3.2e-05, 0.00027, 0.0024, 0.019], "cations'_mean_Bader_charge_e": [2.24, 2.26, 2.26, 2.26, 2.26, 2.26, 2.26, 1.94]}, "r²SCAN+rVV10_interfaces": {"bottom": {"outermost_cations_to_the_electrode's_first_plane_A": 2.59, "that_plane's_buckling_A": 0.04, "outermost_non-metals'_heights_beyond_those_cations_A": {"N": [0.5, 0.51, 0.57, 0.58]}, "contacts_from_the_film_to_the_electrode": [{"pair": "N–Ta", "per_nm2": 11.1, "shortest_and_mean_A": [2.04, 2.07]}, {"pair": "Al–Ta", "per_nm2": 25.1, "shortest_and_mean_A": [3.03, 3.22]}, {"pair": "Sc–Ta", "per_nm2": 8.4, "shortest_and_mean_A": [3.07, 3.1]}], "Bader_charge_of_the_electrode's_nearer_half_e_per_nm2": 4.27, "outermost_non-metals'_mean_Bader_charges_e": {"N": -2.11}, "search": "PET-MAD relaxed 192 structures, and DFT tried 2. In J/m² over the chosen one they had 0.00, 0.46 in r²SCAN+rVV10, roughly, and 0.00, 0.17 on PET-MAD."}, "top": {"outermost_cations_to_the_electrode's_first_plane_A": 2.64, "that_plane's_buckling_A": 0.2, "outermost_non-metals'_heights_beyond_those_cations_A": {"N": [-0.65, -0.61, -0.57, -0.47]}, "contacts_from_the_film_to_the_electrode": [{"pair": "Al–N", "per_nm2": 2.8, "shortest_and_mean_A": [1.84, 1.84]}, {"pair": "Al–Ta", "per_nm2": 25.1, "shortest_and_mean_A": [3.09, 3.23]}, {"pair": "Sc–Ta", "per_nm2": 8.4, "shortest_and_mean_A": [3.19, 3.25]}], "Bader_charge_of_the_electrode's_nearer_half_e_per_nm2": -2.15, "outermost_non-metals'_mean_Bader_charges_e": {"N": -2.26}, "search": "PET-MAD relaxed 192 structures, and DFT tried 2. In J/m² over the chosen one they had 0.13, 0.00 in r²SCAN+rVV10, roughly, and -0.03, 0.00 on PET-MAD."}}, "r²SCAN+rVV10_structure": {"formula": "Sc8N44Al24Ta16", "cell_A": [[6.427, 0.0, 0.0], [-3.246, 5.584, 0.0], [1.522, -1.0, 29.97]], "only_these_atoms_are_printed": "those from 0.7 Å inside the outermost cations' planes to 3.7 Å outside", "atoms_x_y_z_A": "N 4.77 2.76 -3.50; Ta 0.11 3.44 -2.61; Ta 4.88 0.78 -2.60; Ta 3.08 3.84 -2.58; Ta 1.48 0.94 -2.57; N 4.66 0.97 -0.58; N 3.24 3.56 -0.57; N -0.06 3.68 -0.51; N 1.71 0.92 -0.50; Al 1.60 2.76 -0.06; Sc 3.14 5.54 -0.02; Al -0.03 5.52 0.02; Al 4.80 2.74 0.06; N 1.59 2.88 16.88; N 0.05 5.46 16.92; N 4.80 2.76 16.96; N 3.11 5.48 17.06; Al 4.80 0.88 17.38; Sc 1.63 0.94 17.55; Al 0.01 3.67 17.58; Al 3.16 3.67 17.61; N 4.76 0.91 19.22; Ta 4.74 2.74 20.10; Ta 3.10 5.58 20.13; Ta 3.21 0.02 20.16; Ta 1.50 2.78 20.31"}}, "notes_on_the_results": {"doubts": ["In this stack, the top electrode's plane 2, counted from the film, rearranged, with atoms 0.9 Å (rms) from its crystal's sites."]}, "run_times": ["r²SCAN+rVV10 relaxation of the film's bulk crystal in VASP (16 atoms): 2,029 s on 32 vCPUs (AMD EPYC).", "r²SCAN+rVV10, PBEsol, LDA, RPBE, TASK band edges of the film's bulk crystal in VASP (16 atoms): 119 s on 32 vCPUs (AMD EPYC).", "HSE06 band edges of the film's bulk crystal in VASP (16 atoms): 1,373 s on 32 vCPUs (AMD EPYC).", "r²SCAN+rVV10 Berry phases and PBEsol optical permittivity of the film's bulk crystal in VASP (16 atoms): 1,141 s on 32 vCPUs (AMD EPYC).", "r²SCAN+rVV10 relaxation of an electrode's bulk crystal in VASP (8 atoms): 528 s on 16 vCPUs (AMD EPYC).", "search for an interface's structure with the learned potential PET-MAD, 2 runs (60 atoms): 233 to 250 s each on 32 vCPUs (AMD EPYC).", "first relaxation of a capacitor with the learned potential PET-MAD, 4 runs (76 to 92 atoms): 11 to 23 s each on 8 vCPUs (AMD EPYC, Intel Xeon).", "r²SCAN+rVV10 relaxation of a capacitor in VASP, with steps from PET-MAD, 4 runs (76 to 92 atoms): 741 to 2,561 s each on 32 vCPUs (AMD EPYC).", "r²SCAN+rVV10 single point of a capacitor in VASP, with Bader charges by critic2 (92 atoms): 488 s on 32 vCPUs (Intel Xeon).", "PBEsol, LDA, RPBE single points of a capacitor in VASP (92 atoms): 468 s on 32 vCPUs (AMD EPYC).", "PBEsol single point of a capacitor in VASP (92 atoms): 435 s on 32 vCPUs (AMD EPYC).", "r²SCAN+rVV10 single point of a capacitor with spin in VASP (92 atoms): 1,115 s on 32 vCPUs (AMD EPYC).", "TASK single point of a capacitor in VASP (92 atoms): 567 s on 32 vCPUs (AMD EPYC).", "r²SCAN+rVV10 band edges and Berry phase of a crystal that repeats the film's middle in VASP (16 atoms): 101 s on 32 vCPUs (AMD EPYC)."]}